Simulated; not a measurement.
{"formula": "Ba3NpO6", "space_group": "C2/m", "property": "Mössbauer parameters", "of": {"nucleus": "237Np"}, "method": {"name": "r²SCAN", "program": "dft", "known_error": "In our tests its isomer shifts missed 6 measured ones by 6 mm/s on average, of a range of 92."}, "notes": ["The parameters are for atoms at rest. They are calculated with harder PAW data than usual. Velocities are for the γ ray of 59.54 keV. They are calculated without the U, on the structure and in the magnetic order that r²SCAN+U gave. The coupling is eQVzz, for the ground level's tabulated quadrupole moment Q of +3886 mb (Stone, IAEA, INDC(NDS)-0833, 2021).", "The isomer shift is against NpAl₂, from the density at the nucleus by a straight line that is fitted to the measured shifts of 6 sites. So few sites, of which only one is in a metal, make the known error itself unsure. The one of Np(VI) was missed by 16 mm/s when it was left out of the fit. We haven't compared this nucleus's calculated couplings with measured ones.", "Spin–orbit coupling is left out, which can move the gradients at and beside Np. In our tests it moved some heavy elements' by next to nothing, and Bi's in Bi₂Se₃ by over half.", "The gradients are those of the magnetic state, whose order, uneven filling of the orbitals or slight distortion can give a site a gradient or an asymmetry that the structure's symmetry forbids.", "The line was fitted to shifts from −57 to +35 mm/s, so one outside that range may be further off.", "The remaining notes are on the crystal's structure and ground state.", "The ground state's moments on neptunium are the spins alone, without the orbital moments that spin–orbit coupling brings. The real moments on neptunium, and their order, may be quite different, or they may vanish.", "With spin–orbit coupling a gap in r²SCAN+U is usually too narrow, so it needn't be nearer the real one than the gap without.", "r²SCAN+U can choose the wrong magnetic order, or give one to a crystal that really has none."], "caution": "The crystal's structure or ground state is in some doubt; see the notes after the results.", "structure": {"cell": {"a": 10.888, "b": 6.306, "c": 6.451, "beta": 123.92}, "sites": [["Ba", "2a", 0, 0, 0], ["Ba", "4i", 0.2458, 0, 0.7265], ["Np", "2d", 0, 0.5, 0.5], ["O", "4i", 0.2884, 0, 0.1768], ["O", "8j", 0.067, 0.2708, 0.3514]], "relaxed_in": "r²SCAN+U (U = 1 eV on Np)", "starting_structure": "a calculated one from the Alexandria database"}, "values": {"sites": {"Np": {"isomer_shift_mm_per_s": -62, "quadrupole_coupling_mm_per_s": null}}}, "ground_state": {"method": "r²SCAN+U", "program": "dft", "energy_above_hull_meV_per_atom": 10, "magnetic_order": "antiferromagnetic"}, "notes_on_the_results": {"notes": ["At Np the calculation gives a quadrupole coupling eQVzz of −28.97 mm/s, from Vzz = −14.8 at 67° to its shortest bond (to O) and η = 0.33, with Vzz in 10²¹ V/m².", "No quadrupole coupling is given as a value, since the f shell may be partly filled, and this calculation can't be relied on for which of its orbitals are filled.", "No hyperfine field is given, since at Np it usually comes mostly from the 5f electrons' orbital moment, which needs spin–orbit coupling.", "The remaining notes are on the crystal's structure and ground state.", "The crystal lies 10 meV per atom above another structure of this formula, one from our own calculations in space group P2_1/c.", "The electrons with a U may settle in several states, and this is the lowest that a search found in this cell."]}, "run_times": {"this_property": ["r²SCAN single point, 2 runs (20 atoms, spin-polarised): 14 s (24 k-points) and 72 s (108 k-points) on 16 vCPUs.", "r²SCAN single point with electric field gradients (20 atoms, 108 k-points, spin-polarised, 800 eV cutoff): 77 s on 16 vCPUs (AMD EPYC).", "Together these used 43 vCPU-minutes."]}}